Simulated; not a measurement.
{"formula": "Sr4AgAu2", "space_group": "Cm", "property": "electric field gradients and quadrupole couplings", "method": {"name": "r²SCAN", "program": "dft", "known_error": "These runs use's own PAW data, which differ from the ground state's."}, "notes": ["The gradients are for atoms at rest. Vzz is the tensor's principal value of largest size. A coupling is the size of eQVzz/h, for the isotope's tabulated quadrupole moment Q (Stone, IAEA, INDC(NDS)-0833, 2021). A site's number counts its element's sites in the structure's order.", "Spin–orbit coupling is left out, which can move the gradients at and beside Au. In our tests it moved some heavy elements' by next to nothing, and Bi's in Bi₂Se₃ by over half."], "values": {"sites": {"Sr1": {"Vzz_1e21_V_per_m2": -1.61, "asymmetry": 0.27, "isotope": "87Sr", "quadrupole_coupling_size_MHz": 11.9, "highest_NQR_line_MHz": 1.97}, "Sr2": {"Vzz_1e21_V_per_m2": -2.55, "asymmetry": 0.27, "isotope": "87Sr", "quadrupole_coupling_size_MHz": 18.8, "highest_NQR_line_MHz": 3.12}, "Sr3": {"Vzz_1e21_V_per_m2": -1.23, "asymmetry": 0.55, "isotope": "87Sr", "quadrupole_coupling_size_MHz": 9.07, "highest_NQR_line_MHz": 1.47}, "Sr4": {"Vzz_1e21_V_per_m2": -2.01, "asymmetry": 0.36, "isotope": "87Sr", "quadrupole_coupling_size_MHz": 14.8, "highest_NQR_line_MHz": 2.44}, "Sr5": {"Vzz_1e21_V_per_m2": 2.49, "asymmetry": 0.16, "isotope": "87Sr", "quadrupole_coupling_size_MHz": 18.3, "highest_NQR_line_MHz": 3.05}, "Sr6": {"Vzz_1e21_V_per_m2": 5.76, "asymmetry": 0.27, "isotope": "87Sr", "quadrupole_coupling_size_MHz": 42.5, "highest_NQR_line_MHz": 7.05}, "Ag1": {"Vzz_1e21_V_per_m2": -1.93, "asymmetry": 0.72}, "Ag2": {"Vzz_1e21_V_per_m2": 4.35, "asymmetry": 0.48}, "Au1": {"Vzz_1e21_V_per_m2": 8.18, "asymmetry": 0.42, "Vzz_axis": "at 88° to its shortest bond (to Au)", "isotope": "197Au", "quadrupole_coupling_size_MHz": 108, "highest_NQR_line_MHz": 55.7}, "Au2": {"Vzz_1e21_V_per_m2": -6.01, "asymmetry": 0.77, "Vzz_axis": "towards a neighbouring Sr", "isotope": "197Au", "quadrupole_coupling_size_MHz": 79.5, "highest_NQR_line_MHz": 43.5}, "Au3": {"Vzz_1e21_V_per_m2": 9.85, "asymmetry": 0.61, "Vzz_axis": "along c", "isotope": "197Au", "quadrupole_coupling_size_MHz": 130, "highest_NQR_line_MHz": 69.1}}}, "structure": {"cell": {"a": 12.499, "b": 9.565, "c": 8.493, "beta": 109.41}, "sites": [["Sr", "2a", 0, 0, 0], ["Sr", "2a", 0.0047, 0, 0.5102], ["Sr", "2a", 0.493, 0, 0.9951], ["Sr", "2a", 0.4983, 0, 0.5078], ["Sr", "4b", 0.2217, 0.2444, 0.8634], ["Sr", "4b", 0.2356, 0.2445, 0.3678], ["Ag", "2a", 0.7829, 0, 0.145], ["Ag", "2a", 0.7875, 0, 0.6449], ["Au", "2a", 0.2812, 0, 0.6412], ["Au", "2a", 0.2823, 0, 0.1439], ["Au", "4b", 0.4396, 0.2532, 0.7246]], "relaxed_in": "r²SCAN", "starting_structure": "a calculated one from the Alexandria database"}, "ground_state": {"method": "r²SCAN", "program": "dft", "energy_above_hull_meV_per_atom": 30, "magnetic_order": "none"}, "notes_on_the_results": {"notes": ["By Löwdin's projections in the DFT code, Au1's d orbitals hold 9.69 electrons, and dxy + dx²−y² − (dxz + dyz)/2 − dz² is 0.00, with z along the axis of Vzz; Au2's d orbitals hold 9.71 electrons, and dxy + dx²−y² − (dxz + dyz)/2 − dz² is 0.00, with z along the axis of Vzz; Au3's d orbitals hold 9.70 electrons, and dxy + dx²−y² − (dxz + dyz)/2 − dz² is 0.00, with z along the axis of Vzz. These counts move charge from anions to cations, so they compare only between sites with like neighbours, and to about 0.03 electron. A positive imbalance makes Vzz more positive, but uneven p orbitals, which aren't counted, often outweigh it.", "The gradient at Au1, Au2 and Au3 is less sure than the known error says. Those of linear gold(I) were 11 to 38% too small, and those of square-planar gold(III) up to 1.9 mm/s off, most of all where the measured one is near zero.", "At Sr1, Sr2, Sr3, Sr4, Sr5, Sr6, Ag1 and Ag2, a coarser mesh of k-points may change the gradient by up to a quarter, or by 0.04 × 10²¹ V/m² where it is small."]}, "run_times": {"this_property": ["r²SCAN single point with electric field gradients (14 atoms, 400 k-points): 1.9 min on 16 vCPUs (Intel Xeon).", "r²SCAN single point with electric field gradients on a coarser k-mesh as a check (14 atoms, 192 k-points): 3.7 min on 4 vCPUs (Intel Xeon).", "r²SCAN single point (14 atoms, 192 k-points): 55 s on 16 vCPUs (AMD EPYC).", "Together these used 60 vCPU-minutes."]}}